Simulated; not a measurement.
{"formula": "EuCuP2O7", "space_group": "P-1", "property": "relaxed structure and formation energy", "method": {"name": "r²SCAN+U (U = 3 eV on Cu)", "program": "dft", "known_error": "On oxides, oxysalts and halides of mono- and divalent Cu in our tests, each left out of the fit of its elements' energies, it missed measured formation enthalpies by 0.02 eV per atom on average. Its competing phases and elements may have used any of our builds. Put on one zero, their energies agreed within 0.13 meV per atom in nine of ten, but about one magnetic run in fifty ended in another state."}, "notes": ["A learned potential took the relaxation's first steps, and DFT finished it. No distortion of lower symmetry was looked for, except any that an order of spins or orbitals brings, so the crystal may be unstable against one.", "The hull is built from a list of measured and predicted phases of these elements, in the same method. Most of those were relaxed by a learned potential and then loosely by DFT, which in a few left the potential's cell as it was.", "The energies of the metals with a U, and of O₂, F₂ and Cl₂, each have a shift that is fitted to measured formation enthalpies.", "The states at the Fermi level are averaged over about 0.1 eV.", "A label such as P1 counts that element's sites, in the structure's order.", "Our list of phases has no other structure of this formula, so none was compared.", "r²SCAN puts Eu's filled 4f levels too high, which narrows the gap of a compound of divalent Eu or closes it, and its volume can be 5% too small.", "r²SCAN+U can choose the wrong magnetic order, or give one to a crystal that really has none."], "caution": "Some of these results are doubtful; see the notes after them.", "values": {"formation_energy_eV_per_atom": -2.548, "energy_above_hull_meV_per_atom": 0, "band_gap_eV": 0.0, "states_at_fermi_level_per_eV_per_atom": 0.64, "unenhanced_sommerfeld_coefficient_mJ_per_K2_per_mol_of_atoms": 1.51, "density_g_per_cm3": 5.04, "volume_Å3_per_atom": 11.66, "magnetic_order": "ferrimagnetic", "kind_of_order_is_decided_in_this_method": false, "net_moment_μB_per_formula_unit": 6.0, "dimensions_of_bonding": 3, "is_polar": false, "nearest_neighbours_Å": {"P–O": 1.49, "Cu–O": 2.03, "Eu–O": 2.38}, "neighbours": {"Eu": "9 O at 2.38 to 2.83 Å [2 more O at 3.51 to 3.55 Å]", "Cu": "6 O (4 at 2.03 to 2.12, 1 at 2.38 and 1 at 2.72 Å) [2 more O at 3.07 to 3.10 Å]", "P1 and P2": "4 O at 1.49 to 1.61 Å", "O1": "1 P at 1.54 Å, 2 Cu at 2.08 and 2.38 Å and 1 Eu at 2.59 Å", "O2": "1 P at 1.53 Å, 1 Cu at 2.12 Å (P–O–Cu 120°) and 2 Eu at 2.52 and 2.76 Å", "O3": "1 P at 1.49 Å, 1 Eu at 2.38 Å and 1 Cu at 2.72 Å", "O4": "2 P at 1.59 and 1.61 Å (129° apart)", "O5": "1 P at 1.52 Å and 3 Eu (1 at 2.59, 1 at 2.77 and 1 at 2.83 Å)", "O6 and O7": "1 P at 1.52 to 1.53 Å, 1 Cu at 2.03 to 2.05 Å (P–O–Cu 122 to 123°) and 1 Eu at 2.51 to 2.60 Å"}, "shortest_distances_of_other_pairs_Å": {"Cu–Cu": 3.16, "Eu–Cu": 3.63}, "lowest_mixture_of_other_formulas": [{"formula": "Eu2P3O10", "space_group": "Cm", "share_of_atoms": 0.455, "formation_energy_eV_per_atom": -2.962, "structure_is_by_analogy": true}, {"formula": "Cu2P2O7", "space_group": "C2/c", "share_of_atoms": 0.333, "formation_energy_eV_per_atom": -1.918, "structure_is_from": "the Materials Project"}, {"formula": "EuPO4", "space_group": "P2_1/c", "share_of_atoms": 0.182, "formation_energy_eV_per_atom": -3.071, "structure_is_from": "the Materials Project"}, {"formula": "Cu", "share_of_atoms": 0.03}], "energy_above_that_mixture_meV_per_atom": -4}, "structure": {"cell": {"a": 5.293, "b": 7.12, "c": 7.048, "alpha": 102.63, "beta": 97.84, "gamma": 90.54}, "sites": [["Eu", "2i", 0.2016, 0.436, 0.2691], ["Cu", "2i", 0.179, 0.9072, 0.1502], ["P", "2i", 0.2865, 0.8844, 0.6703], ["P", "2i", 0.3164, 0.3015, 0.7706], ["O", "2i", 0.0815, 0.877, 0.8049], ["O", "2i", 0.1057, 0.317, 0.902], ["O", "2i", 0.2224, 0.7526, 0.4724], ["O", "2i", 0.2775, 0.0957, 0.6233], ["O", "2i", 0.2871, 0.4481, 0.6417], ["O", "2i", 0.417, 0.6839, 0.1136], ["O", "2i", 0.4447, 0.1326, 0.2256]], "relaxed_in": "r²SCAN+U (U = 3 eV on Cu)", "before_relaxation": {"source": "a guess, made by putting other elements into another crystal's structure, and relaxing or resizing it with learned potentials", "space_group": "P-1", "cell": {"a": 5.229, "b": 7.132, "c": 7.35, "alpha": 104.28, "beta": 95.71, "gamma": 91.67}, "sites": [["Eu", "2i", 0.1983, 0.4385, 0.2648], ["Cu", "2i", 0.1759, 0.9129, 0.145], ["P", "2i", 0.2852, 0.8778, 0.6734], ["P", "2i", 0.3215, 0.2958, 0.7765], ["O", "2i", 0.0825, 0.8734, 0.8113], ["O", "2i", 0.114, 0.3085, 0.911], ["O", "2i", 0.2132, 0.7403, 0.4858], ["O", "2i", 0.2765, 0.0877, 0.6314], ["O", "2i", 0.2953, 0.4447, 0.6607], ["O", "2i", 0.4077, 0.691, 0.1221], ["O", "2i", 0.4438, 0.1383, 0.2352]]}}, "notes_on_the_results": {"notes": ["Through its 9 O, Eu shares a face with 1 Cu, edges with 3 Eu, 2 Cu and 2 P, and corners with 2 Eu and 5 P. Through its 6 O, Cu shares a face with 1 Eu, edges with 2 Eu and 1 Cu, and corners with 6 P. Through its 4 O, P1 shares corners with 3 Eu, 4 Cu and 1 P (P–O–P 129°). Through its 4 O, P2 shares edges with 2 Eu, and corners with 2 Eu, 2 Cu and 1 P (P–O–P 129°).", "The formation energy is relative to distorted bcc Eu (antiferromagnetic in r²SCAN), Cu's fitted energy, black P (measured enthalpies usually start from red P or else from white P, which lies higher) and O₂'s fitted energy.", "The lowest calculated mixture of competing phases rests on the fitted energy of Cu, with which that metal's compounds are usually off by 0.1 eV for each of its atoms, and seldom by over 0.3. Alloys and other metal-rich compounds of Cu are left out in r²SCAN+U, and one of them might lower the mixture.", "The magnetic order is undecided, since the lowest states are too close to rank with confidence.", "Occupations of the d shells' natural orbitals, out of 1 for each spin, with U = 3 eV on Cu: Cu, majority 1.00 × 3, 0.99 × 2 and minority 1.00 × 3, 0.99, 0.56.", "The electrons with a U may settle in several states, and this is the lowest that a search found in this cell.", "Any gap is under 0.05 eV. Its Fermi level lies about 0.3 eV below a gap of about 2.8 eV, with 2 holes between them for every 22 atoms.", "The crystal comes out as a metal with its U, which suits insulators: a U favours moments, and an order of charges or orbitals that would open a gap can be missed."]}, "run_times": {"relaxation_and_ground_state": ["The learned potential PET-OMat, first guess at the structure, which DFT may not use (22 atoms): 8 s on 4 vCPUs (Intel Xeon).", "r²SCAN+U single point, 43 runs (spin-polarised): from 10 s (22 atoms, 120 k-points, light settings) to 3.6 min (44 atoms, 180 k-points) on 16 vCPUs, summing to 35 min.", "r²SCAN+U single point, 2 runs (22 atoms, 24 k-points, spin-polarised, light settings): 20 to 25 s each on 4 vCPUs (Intel Xeon).", "r²SCAN+U search for the lowest filling of the orbitals, 2 runs (22 atoms, 12 k-points, spin-polarised, light settings): 67 s to 6.7 min each on 4 vCPUs (Intel Xeon).", "r²SCAN+U relaxation (22 atoms, 160 k-points, spin-polarised, 8 steps): 98 s on 16 vCPUs (Intel Xeon).", "r²SCAN+U single point with band energies, 2 runs (22 atoms, 360 k-points, spin-polarised): 72 s (bands at 29 k-points) and 1.9 min (bands at 482 k-points) on 16 vCPUs (Intel Xeon).", "Together these used 11 vCPU-hours."]}}